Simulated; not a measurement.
{"material": "amorphous Ni₄₅Hf₃₁P₂₄", "nominal_atomic_percent": {"Hf": 31.0, "Ni": 45.0, "P": 24.0}, "how_its_cells_were_made": "The learned potential PET-MAD-S 1.6 cooled 6 melts of about 100 atoms (starting temperature 2200 to 2500 K) at 24 to 27 K/ps, with its pressure corrected to DFT's, to 45% of their starting temperature, and then to 300 K in a few ps. VASP, in r²SCAN at one k-point, without spin, then relaxed each glass's atoms and volume at 0 K. So fast a quench leaves more disorder than a real glass has, and the composition may really crystallise or unmix.", "cell": "Number 4 of 6. One cell's values scatter about the glass's.", "atoms_in_the_cell": {"Hf": 31, "Ni": 45, "P": 24}, "structure": {"method": "A learned potential's quench, relaxed in r²SCAN by VASP.", "cubic_cell_side_angstrom": 11.222, "positions_angstrom": {"Hf": [[7.0, 1.98, 4.45], [11.06, 7.1, 8.81], [9.23, 6.98, 1.77], [8.18, 5.61, 4.62], [7.74, 3.76, 10.78], [0.67, 2.04, 3.84], [2.43, 10.83, 6.11], [1.91, 6.18, 3.43], [1.32, 5.25, 0.19], [9.21, 10.48, 9.13], [4.45, 3.76, 9.27], [2.69, 1.09, 1.52], [9.0, 8.99, 4.14], [5.47, 8.15, 0.37], [9.37, 2.15, 1.9], [4.92, 6.55, 5.04], [6.2, 0.98, 9.13], [5.77, 0.03, 1.41], [9.45, 10.13, 1.14], [7.23, 10.4, 6.45], [4.36, 7.29, 8.31], [3.58, 3.0, 5.12], [0.98, 10.02, 10.53], [4.11, 9.2, 3.33], [0.15, 4.51, 5.86], [0.3, 7.77, 5.96], [7.71, 7.66, 9.49], [10.04, 1.05, 6.27], [5.2, 4.83, 1.26], [6.88, 5.46, 7.59], [1.63, 2.2, 9.77]], "Ni": [[7.97, 0.82, 0.02], [4.78, 9.29, 6.15], [8.01, 4.56, 2.14], [5.05, 0.68, 5.99], [0.46, 7.67, 0.51], [2.23, 11.04, 8.65], [10.46, 0.89, 10.92], [10.49, 3.32, 10.47], [9.74, 6.04, 10.75], [5.65, 2.82, 7.08], [6.64, 6.83, 2.72], [4.24, 4.85, 6.95], [8.54, 7.81, 6.7], [8.86, 3.66, 6.55], [10.56, 4.46, 3.11], [3.68, 5.91, 10.54], [6.06, 10.59, 4.17], [0.28, 9.87, 7.62], [0.02, 0.68, 8.65], [5.99, 9.5, 8.71], [2.83, 7.93, 5.65], [3.64, 9.38, 9.81], [2.81, 7.46, 1.11], [9.12, 1.84, 9.04], [7.66, 1.46, 6.98], [4.52, 2.54, 2.57], [6.82, 2.42, 1.68], [0.03, 10.26, 4.91], [11.0, 2.9, 7.9], [2.18, 5.94, 8.28], [1.72, 9.54, 1.78], [3.16, 3.37, 0.34], [0.3, 0.38, 1.74], [11.22, 8.33, 2.92], [6.71, 8.28, 4.78], [2.1, 11.11, 3.62], [7.29, 6.2, 0.42], [0.74, 2.87, 1.24], [3.76, 0.76, 10.4], [3.65, 1.65, 7.84], [2.09, 8.46, 8.01], [6.12, 4.23, 3.48], [2.19, 3.68, 7.6], [7.93, 0.13, 2.82], [9.39, 4.69, 8.72]], "P": [[2.5, 5.71, 5.98], [10.57, 6.49, 3.96], [9.5, 5.93, 6.96], [7.49, 3.14, 8.36], [5.18, 2.29, 0.15], [2.23, 7.53, 10.07], [1.7, 9.01, 4.11], [2.48, 3.7, 2.55], [7.01, 10.05, 10.6], [4.32, 6.8, 2.53], [6.42, 7.95, 7.01], [10.07, 0.1, 3.43], [9.71, 9.63, 6.54], [1.37, 2.07, 6.41], [4.32, 10.71, 7.93], [5.87, 5.85, 10.02], [6.93, 9.12, 2.56], [10.01, 4.49, 1.0], [0.49, 4.59, 9.03], [3.57, 10.0, 0.68], [9.91, 8.35, 10.66], [5.98, 4.29, 5.56], [4.25, 0.68, 3.87], [9.5, 3.09, 4.51]]}}, "density": {"method": "The volume that VASP's r²SCAN gave after the learned potential's quench.", "known_error": "Against 31 measured amorphous metals it was 3% high on average, and its root-mean-square error in a change was 9%.", "g_per_cm3": 10.5}, "resistivity": {"method": "Calculated by the Kubo–Greenwood formula, in r²SCAN without spin, by our plane-wave PAW DFT code, at 500 eV on a shifted 3×3×3 mesh. The formula's delta function is broadened to a half-width of 0.1 eV at 1/e of its height. The conductivity is averaged over the axes. The structure is VASP's relaxed one, with no thermal motion, so the temperature enters only by the Fermi function. Spin–orbit coupling, localisation beyond the cell, and a real sample's impurities, voids and surfaces are left out.", "known_error": "It narrowly missed our bar on 93 measured amorphous metals with under 40% of Mn, Fe and Co. It was about 10% low on average, and the root-mean-square error of the logarithm was 26% (32% among films), against 53% for one constant. By a split made afterwards, the 71 that are based on transition metals give 21% against 28%, with 83% of clearly different pairs in the right order, where our bar is 85%. All ten that measure over 300 µΩ cm came out at 0.4 to 0.7 of that. Only one of the 93 held nitrogen, and none was a boride or phosphide of an early transition metal.", "at_300_k_microohm_cm": 226.0, "at_other_broadenings_microohm_cm": {"0.05 eV": 246.0, "0.2 eV": 218.0, "0.4 eV": 218.0}, "notes_on_the_results": {"cautions": ["The ten checked alloys that were calculated at over 200 µΩ cm came out at 0.5 to 1.4 of their measured values, and mostly too low."]}}, "density_of_states": {"method": "Our sums over the same levels, in r²SCAN without spin, by our plane-wave PAW DFT code, each broadened by exp(−x²/s²) with s = 0.15 eV, and counting both spins.", "known_error": "It wasn't checked against measurements. A measured Sommerfeld coefficient is larger than the bare one, by the electrons' coupling to vibrations and spins.", "at_the_fermi_level_per_ev_and_atom": 0.53}, "run_times": ["r²SCAN ground state and Kubo–Greenwood sums in our DFT code (100 atoms): 353 s on 16 vCPUs (AMD EPYC)."]}